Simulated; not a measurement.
{"material": "amorphous Si₈₀Zn₁₂P₈ oxide", "nominal_atomic_percent": {"O": 65.75, "P": 2.74, "Si": 27.4, "Zn": 4.11}, "how_its_cells_were_made": "The learned potential PET-MAD-S 1.6 cooled 6 melts of about 100 atoms (starting temperature 4200 to 4500 K) at 91 to 99 K/ps, with its pressure corrected to DFT's, to 45% of their starting temperature, and then to 300 K in a few ps. VASP, in r²SCAN+rVV10 without spin, then relaxed each glass's atoms and volume at 0 K. Springs kept the hot anions from pairing. So fast a quench leaves more disorder than a real glass has, and the composition may really crystallise or unmix.", "cell": "Number 6 of 6. One cell's values scatter about the glass's.", "atoms_in_the_cell": {"O": 66, "P": 2, "Si": 28, "Zn": 5}, "structure": {"method": "A learned potential's quench, last relaxed in r²SCAN+rVV10 by our DFT code.", "cubic_cell_side_angstrom": 11.589, "positions_angstrom": {"O": [[10.56, 0.36, 10.92], [7.75, 4.19, 0.27], [5.11, 0.84, 6.84], [9.59, 10.26, 7.28], [6.24, 6.61, 2.17], [6.41, 11.22, 8.8], [6.69, 6.95, 6.4], [0.84, 2.42, 3.37], [6.49, 11.2, 2.51], [1.87, 9.79, 4.71], [7.7, 0.42, 6.56], [10.39, 4.63, 4.37], [1.37, 9.26, 11.2], [6.73, 4.34, 6.68], [10.44, 1.36, 8.48], [10.16, 5.55, 1.88], [2.59, 7.34, 4.01], [10.79, 8.69, 9.11], [9.92, 4.85, 10.43], [0.69, 5.02, 9.23], [2.59, 4.81, 4.55], [8.64, 10.12, 9.75], [2.66, 10.11, 9.01], [11.51, 3.44, 7.21], [11.0, 10.06, 1.16], [6.76, 2.19, 8.26], [8.96, 2.41, 10.42], [4.46, 8.26, 8.62], [2.99, 0.5, 5.42], [2.07, 8.0, 7.46], [9.18, 7.57, 5.5], [5.19, 1.3, 4.23], [2.74, 11.44, 11.37], [9.27, 10.72, 4.68], [11.57, 6.1, 6.99], [1.03, 5.78, 2.67], [8.12, 5.63, 3.49], [4.35, 10.42, 3.97], [11.54, 2.78, 10.44], [3.91, 2.99, 5.86], [8.91, 3.33, 2.51], [3.62, 5.58, 2.19], [10.41, 1.58, 5.8], [3.76, 9.81, 6.56], [1.69, 0.11, 2.4], [8.44, 8.04, 8.04], [0.57, 4.95, 0.24], [5.01, 6.73, 10.79], [2.19, 4.54, 7.15], [6.41, 8.94, 10.21], [6.84, 11.24, 11.4], [11.11, 1.13, 1.72], [6.42, 4.09, 2.47], [1.93, 2.0, 1.12], [4.4, 5.53, 6.43], [5.86, 5.45, 4.41], [7.42, 9.45, 6.08], [8.87, 11.5, 1.41], [7.05, 1.82, 1.28], [3.98, 9.14, 11.08], [4.23, 0.58, 1.88], [11.51, 7.45, 0.82], [8.98, 3.26, 7.33], [7.6, 4.42, 9.23], [11.57, 7.98, 4.28], [1.49, 8.93, 2.26]], "P": [[0.92, 1.48, 2.23], [6.62, 5.52, 3.09]], "Si": [[0.07, 5.95, 1.4], [0.55, 8.92, 0.95], [10.3, 2.33, 7.19], [5.09, 0.06, 3.19], [0.68, 4.79, 7.62], [9.46, 4.77, 3.07], [5.95, 5.6, 6.06], [4.3, 1.46, 5.6], [4.98, 8.19, 10.16], [3.24, 10.49, 5.2], [2.69, 9.98, 10.62], [2.81, 0.56, 1.2], [7.3, 0.21, 1.24], [6.51, 0.72, 7.62], [7.94, 7.97, 6.5], [9.41, 9.26, 8.58], [7.07, 10.38, 10.03], [10.36, 11.49, 0.86], [2.54, 5.86, 3.31], [8.52, 10.69, 6.1], [3.26, 4.48, 5.97], [7.5, 3.55, 7.86], [11.49, 4.4, 10.48], [8.54, 4.0, 10.47], [3.21, 9.01, 7.88], [7.55, 3.29, 1.59], [10.38, 1.7, 10.05], [1.47, 8.49, 3.83]], "Zn": [[10.72, 6.39, 5.31], [11.08, 2.83, 4.65], [10.11, 9.12, 4.57], [4.67, 6.35, 0.92], [0.38, 7.79, 8.07]]}}, "density": {"method": "The volume that VASP's r²SCAN+rVV10 gave after the learned potential's quench.", "known_error": "It was 4% from the measured density (root mean square) in 45 oxide glasses and dense films.", "g_per_cm3": 2.38}, "thermal_conductivity": {"method": "Calculated by the harmonic theory of Allen and Feldman, in r²SCAN+rVV10 without spin, by our plane-wave PAW DFT code. That relaxed the cell's atoms again at its volume, to 0.003 eV/Å, and found its force constants by perturbation theory, at 500 eV and Γ. They were interpolated to 4×4×4 wavevectors, with the long-ranged forces of the Born charges. A mode's diffusivity sums its couplings to the others by the heat flux, and we gave that sum's delta function a Gaussian's standard deviation of 1.4 meV, which is four spacings of the lower half of the modes. The modes have Bose–Einstein statistics, and the structure is frozen at every temperature. Anharmonicity, the long free paths of sound waves, any electrons' heat and a film's interfaces are left out.", "known_error": "It usually reads low, and it failed its check on films. For about 55 bulk oxide glasses at room temperature, it gave a median 0.8 of the measured value, and 0.65 to 1.1 for eight in ten. About a quarter of those were measured as diffusivities, which we multiplied by our own heat capacities. For 19 oxide and nitride films the median was 0.8 too, but that range was 0.5 to 1.6, and it predicted the changes between one laboratory's films no better than assuming none. In–Zn and In–Ga–Zn oxides read 0.45 to 0.75, and no oxide of Hf or Zr could be checked. Other temperatures are nearly unchecked, and the cold values can be much lower still, as Si₃N₄'s was at 100 K.", "at_300_k_w_per_m_k": 0.768, "along_x_y_and_z_at_300_k_w_per_m_k": [0.746, 0.667, 0.891], "by_temperature_w_per_m_k": {"100 K": 0.422, "150 K": 0.556, "200 K": 0.649, "250 K": 0.716, "300 K": 0.768, "400 K": 0.84, "500 K": 0.886, "600 K": 0.916}}, "dielectric_response": {"method": "Perturbation theory in r²SCAN+rVV10 by our DFT code, on a shifted 2×2×2 mesh, with the ions' part from the harmonic modes at Γ. One soft mode can dominate that part in a cell.", "known_error": "These weren't themselves checked against measurements. In 356 oxide cells both constants were a median 2% above those of a method in VASP, whose static constant erred by about 25% against measured oxides. That one was 1.6 to 1.8 times too high for five of nine films with much La or Zr, and only 0.4 to 0.6 of the four highest measured constants, those of Nb₂O₅, SrTa₂O₆, LaLuO₃ and a bismuth borate.", "electronic_dielectric_constant": 2.18, "static_dielectric_constant": 4.06, "mean_born_charges_e": {"O": -1.58, "P": 3.28, "Si": 3.17, "Zn": 1.82}}, "run_times": ["r²SCAN+rVV10 relaxation, perturbation theory with a field and Allen–Feldman sums in our DFT code (101 atoms): 462 s on 16 vCPUs (AMD EPYC)."]}